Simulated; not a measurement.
{"formula": "Y3Ni6Al2", "space_group": "Im-3m", "property": "electric field gradients and quadrupole couplings", "method": {"name": "r²SCAN", "program": "our DFT code", "known_error": "In our tests on 74 crystals, 83 quadrupole couplings of various elements lay typically 10% from the measured ones, and within 25% four times in five, though small ones can be far off."}, "notes": ["The gradients are for atoms at rest. Vzz is the tensor's principal value of largest size. A coupling is the size of eQVzz/h, for the isotope's tabulated quadrupole moment Q (Stone, IAEA, INDC(NDS)-0833, 2021).", "The gradient at Ni is less sure than the known error says. In our repeats of gradients over 0.3 × 10²¹ V/m² that passed our other checks, our DFT code's and VASP's sizes differed by over a quarter at 17 of 48 sites of Ni and 12 of 44 of Ir, against 4% of all others."], "caution": "Some of these results are doubtful; see the notes after them.", "structure": {"cell": {"a": 8.882}, "sites": [["Y", "12e", 0.2942, 0, 0], ["Ni", "24h", 0, 0.3332, 0.3332], ["Al", "8c", 0.25, 0.25, 0.25]], "relaxed_in": "r²SCAN", "starting_structure": "a measured one from the Crystallography Open Database"}, "values": {"sites": {"Y": {"Vzz_1e21_V_per_m2": 5.94, "asymmetry": 0.0}, "Ni": {"Vzz_1e21_V_per_m2": -2.83, "asymmetry": 0.17, "isotope": "61Ni", "quadrupole_coupling_size_MHz": 11.1, "highest_NQR_line_MHz": 5.57}, "Al": {"Vzz_1e21_V_per_m2": 2.05, "asymmetry": 0.0, "Vzz_axis": "along ⟨111⟩", "isotope": "27Al", "quadrupole_coupling_size_MHz": 7.25, "highest_NQR_line_MHz": 2.17}}}, "ground_state": {"method": "r²SCAN", "program": "our DFT code", "energy_above_hull_meV_per_atom": 0, "magnetic_order": "none"}, "notes_on_the_results": {"notes": ["Among the atoms of Al, Vzz lies along 4 different directions.", "By Löwdin's projections, Al's p orbital along the axis of Vzz holds 0.87 electrons, and the two across it 0.87 each on average. These counts move charge from anions to cations, so they compare only between sites with like neighbours, and to about 0.03 electron. In our tests an imbalance of under 0.2 electron followed the gradient poorly.", "At Y and Ni, a coarser mesh of k-points may change the gradient by up to a quarter, or by 0.04 × 10²¹ V/m² where it is small."]}, "run_times": {"this_property": ["Our DFT code, r²SCAN single point with electric field gradients (22 atoms, 500 k-points): 8 s on 16 vCPUs (AMD EPYC).", "Our DFT code, r²SCAN single point with electric field gradients (22 atoms, 7×7×7 k-mesh): 23 s on 4 vCPUs (AMD EPYC).", "Our DFT code, r²SCAN single point (22 atoms, 7×7×7 k-mesh): 37 s on 4 vCPUs (AMD EPYC).", "Together these used 6.1 vCPU-minutes."]}}